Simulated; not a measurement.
{"formula": "LaPd5", "space_group": "Cmmm", "property": "Bader charges", "method": {"name": "r²SCAN, with Bader's analysis of the density", "program": "our DFT code", "known_error": "In our tests on over 100 crystals, our DFT code's and VASP's mean charges of an element differed by 0.01 e in the median, and by about 0.3 e at most, in perchlorates, where our DFT code's match a calculation with all the electrons."}, "notes": ["Sites are numbered by element in the order of the structure's list, and are given only where an element's atoms differ by 0.05 e or more.", "A Bader charge is not an oxidation state: in a salt it's usually smaller, and in an alloy it also counts how the atoms share the space.", "Our own script averages the atoms' charges, and gives any maximum of the density on a bond between two like atoms of a non-metal or metalloid to those atoms.", "Electrons between the atoms, as in an electride, count as an atom's unless the density has a maximum there."], "caution": "The crystal's structure or ground state is in some doubt; see the notes after the results.", "structure": {"cell": {"a": 4.202, "b": 11.949, "c": 4.147}, "sites": [["La", "2a", 0, 0, 0], ["Pd", "2c", 0.5, 0, 0.5], ["Pd", "4i", 0, 0.3272, 0], ["Pd", "4j", 0, 0.1736, 0.5]], "relaxed_in": "r²SCAN", "starting_structure": "a calculated one from the Alexandria database"}, "values": {"mean_charges_e": {"La": 1.47, "Pd": -0.29}, "charges_of_unlike_sites_e": {"Pd1": -0.42, "Pd2": -0.26, "Pd3": -0.26}, "mean_basin_volumes_Å3": {"La": 17.7, "Pd": 17.3}}, "ground_state": {"method": "r²SCAN", "program": "our DFT code", "energy_above_hull_meV_per_atom": 61, "magnetic_order": "none"}, "notes_on_the_results": {"notes": ["The remaining notes are on the crystal's structure and ground state.", "The crystal lies 61 meV per atom above another structure of this formula, a measured one (COD 1522597) in space group P6/mmm."]}, "run_times": {"this_property": ["Our DFT code, r²SCAN single point with Bader charges (6 atoms, 864 k-points): 17 s on 4 vCPUs (AMD EPYC)."]}}